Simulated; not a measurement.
{"formula": "AsPO4", "space_group": "P2_1/m", "property": "band gap under pressure", "method": {"name": "r²SCAN+rVV10, from cells of slightly less and more volume with the shape and atoms relaxed, at 0 K", "program": "dft", "known_error": "In our tests of r²SCAN on nine mostly stiff crystals without moments, the gap's dE/d ln V was on average 1.0 eV from the measured one and its dE/dP 7 meV per GPa, though a soft crystal's error per GPa can be many times that."}, "notes": ["Its molecules, chains or layers are only weakly bound to one another, so the modulus, and any slope per GPa, is rough.", "The remaining notes are on the crystal's structure and ground state.", "The gap in r²SCAN+rVV10 is typically 20 to 30% too narrow, by our tests."], "caution": "Some of these results are doubtful; see the notes after them.", "structure": {"cell": {"a": 4.553, "b": 6.55, "c": 5.065, "beta": 92.39}, "sites": [["As", "2e", 0.2092, 0.25, 0.2105], ["P", "2e", 0.717, 0.25, 0.6139], ["O", "2e", 0.3774, 0.25, 0.5465], ["O", "2e", 0.8421, 0.25, 0.3291], ["O", "4f", 0.1958, 0.5627, 0.2279]], "relaxed_in": "r²SCAN+rVV10", "starting_structure": "a calculated one from the Open Quantum Materials Database"}, "values": {"gap_slope_with_pressure_meV_per_GPa": -79.3, "gap_slope_with_log_volume_eV": 2.85, "least_direct_gap_slope_with_log_volume_eV": 1.41, "hydrostatic_bulk_modulus_GPa": 36.0}, "ground_state": {"method": "r²SCAN+rVV10", "program": "dft", "energy_above_hull_meV_per_atom": 23, "band_gap_eV": 5.14, "magnetic_order": "none"}, "notes_on_the_results": {"notes": ["With 2% less and more volume (steps of 0.02 in ln V), and the shape and atoms relaxed, the pressure changes by +0.79 and −0.65 GPa, which is a bulk modulus of 36.0 GPa. Each 1% of volume changes a by 0.28%, b by 0.10% and c by 0.63%, and the angles too.", "The r²SCAN+rVV10 gap changes by −57 meV when squeezed and by +57 meV when stretched, so dE/d ln V is 2.85 eV and dE/dP is −79.3 meV per GPa.", "The least direct gap changes by −30 meV when squeezed and by +27 meV when stretched, so its dE/d ln V is 1.41 eV and its dE/dP is −39.3 meV per GPa.", "Its elastic constants didn't settle whether the structure is mechanically stable, and these results are for it with its symmetry kept.", "The remaining notes are on the crystal's structure and ground state.", "The crystal lies 23 meV per atom above another structure of this formula, a measured one (COD 9009805) in space group Pnma."]}, "run_times": {"this_property": ["r²SCAN+rVV10 relaxation in a fixed cell, 9 runs (12 atoms, 240 k-points): from 7 s (1 step) to 19 s (6 steps) on 16 vCPUs (AMD EPYC), summing to 1.9 min.", "r²SCAN+rVV10 single point with band energies, 3 runs (12 atoms, 60 k-points, bands at 79 k-points): 6 to 7 s each on 16 vCPUs (AMD EPYC), summing to 20 s.", "Together these used 35 vCPU-minutes."]}}